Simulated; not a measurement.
{"formula": "SmFe2Ge2", "space_group": "I4/mmm", "property": "electric field gradients and quadrupole couplings", "method": {"name": "r²SCAN", "program": "our DFT code", "known_error": "In our tests on 74 crystals, none a known magnet or with a U, 83 quadrupole couplings lay typically 10% from the measured ones, but small ones can be far off, and in four salts with nearly degenerate d orbitals Fe's Mössbauer splittings were mostly 1.6 to 3 times too large."}, "notes": ["The gradients are for atoms at rest. Vzz is the tensor's principal value of largest size. A coupling is the size of eQVzz/h, for the isotope's tabulated quadrupole moment Q (Stone, IAEA, INDC(NDS)-0833, 2021).", "The gradients are those of the magnetic state, whose order, uneven filling of the orbitals or slight distortion can give a site a gradient or an asymmetry that the structure's symmetry forbids. Where it makes a site's atoms differ, the largest is given. An NQR line leaves out the hyperfine field of that order, which would split it.", "In our tests on five metals of lanthanides with 4f in the core, each relaxed in both codes, our DFT code's and VASP's gradients at atoms other than the lanthanide and Pt differed by up to a quarter, and small ones and their asymmetries by more.", "Any hyperfine field from the 4f moments of Sm is left out.", "The remaining notes are on the crystal's structure and ground state.", "Sm is calculated as trivalent, with its 4f electrons held in the core, so their moment and levels are left out. Its PAW file is pslibrary's, regenerated with an added f projector that was set by agreement with VASP.", "r²SCAN can give a metal moments that are too large, or that the real one lacks, and can choose the wrong order."], "caution": "Some of these results are doubtful; see the notes after them.", "structure": {"cell": {"a": 3.968, "c": 10.902}, "sites": [["Sm", "2a", 0, 0, 0], ["Fe", "4d", 0, 0.5, 0.25], ["Ge", "4e", 0, 0, 0.3838]], "relaxed_in": "r²SCAN", "starting_structure": "a calculated one from the Materials Project"}, "values": {"sites": {"Sm": {"Vzz_1e21_V_per_m2": null}, "Fe": {"Vzz_1e21_V_per_m2": -0.53, "asymmetry": 0.0}, "Ge": {"Vzz_1e21_V_per_m2": 7.44, "asymmetry": 0.0, "Vzz_axis": "along c (towards a neighbouring Ge)", "isotope": "73Ge", "quadrupole_coupling_size_MHz": 35.3, "highest_NQR_line_MHz": 5.88}}}, "ground_state": {"method": "r²SCAN", "program": "our DFT code", "energy_above_hull_meV_per_atom": 0, "magnetic_order_without_4f_moments": "ferromagnetic"}, "notes_on_the_results": {"notes": ["In 10²¹ V/m², Vzz comes out as −2.32 (asymmetry 0.00) at Sm. That isn't given as a value, since the 4f electrons are frozen as a round shell, which leaves out their own gradient.", "By Löwdin's projections, Ge's p orbital along the axis of Vzz holds 0.99 electrons, and the two across it 1.16 each on average. These counts move charge from anions to cations, so they compare only between sites with like neighbours, and to about 0.03 electron. In our tests an imbalance of under 0.2 electron followed the gradient poorly.", "At Fe, a coarser mesh of k-points may change the gradient by up to a quarter, or by 0.04 × 10²¹ V/m² where it is small."]}, "run_times": {"this_property": ["Our DFT code, r²SCAN single point with electric field gradients (5 atoms, 4,608 k-points, spin-polarised): 37 s on 16 vCPUs (AMD EPYC).", "Our DFT code, r²SCAN single point with electric field gradients (5 atoms, 2,048 k-points, spin-polarised): 56 s on 4 vCPUs (AMD EPYC).", "Our DFT code, r²SCAN single point (5 atoms, 1,568 k-points, spin-polarised): 60 s on 4 vCPUs (AMD EPYC).", "Together these used 18 vCPU-minutes."]}}